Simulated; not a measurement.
{"formula": "Ca2Si", "space_group": "Pnma", "property": "point defect", "of": {"defect": "Al on Si's site"}, "method": {"name": "HSE06 supercell at one k-point, with the atoms held where r²SCAN left them after a search in PBEsol, and corrected for its size", "program": "VASP 6.6.1, with our DFT code for the band gap and the permittivities, our DFT code for the step to the valence-band top, and pydefect 0.10.1 for the correction", "known_error": "Only two deep acceptors' levels were checked, which were 0.06 and 0.13 eV deeper than measured. Any check of this hybrid's levels against measurement, here or in the notes, used r²SCAN's step from the supercell's highest filled level to the valence-band top. None was repeated with the hybrid's own step, which is used here. That step is calculated in our DFT code, and is taken to be the same in VASP."}, "notes": ["Only the nearest neighbours are listed, so longer bonds may be left out."], "caution": "Some of these results are doubtful; see the notes after them.", "structure": {"cell": {"a": 7.619, "b": 4.815, "c": 9.007}, "sites": [["Ca", "4c", 0.0194, 0.25, 0.1776], ["Ca", "4c", 0.1537, 0.25, 0.5751], ["Si", "4c", 0.2534, 0.25, 0.8958]], "relaxed_in": "r²SCAN", "starting_structure": "a calculated one from the Materials Project"}, "values": {"host_band_gap_eV": 0.71, "stable_charges": [0, -1], "transition_levels": [{"charges": "0/-1", "above_valence_band_eV": null, "below_conduction_band_eV": null}]}, "ground_state": {"method": "r²SCAN", "program": "our DFT code", "energy_above_hull_meV_per_atom": 0, "magnetic_order": "none"}, "notes_on_the_results": {"notes": ["Charges from +1 to −1 were calculated, in a supercell of 48 atoms whose images lie 11.8 Å apart. There, at one mean-value k-point, away from Γ, VASP relaxed seven defect structures with PBEsol, and then, with r²SCAN, the best at each charge that the defect held. A relaxation stops, often at its first step in the second functional, once it is predicted to gain under 4 meV more in the first or 8 meV in the second, and that gain is counted. One that runs out of steps may have up to 50 meV left. The size correction (after Kumagai and Oba) uses a static permittivity of 23 to 27 by axis, from our DFT code's perturbation theory with r²SCAN. That functional gives this crystal a direct gap of only 0.54 eV, so the permittivity is a rough one, from a coarse k-mesh that avoids the points of high symmetry.", "VASP then ran HSE06 on three of the defect's structures and on the perfect cell, with the atoms held. Those are the states that were stable in r²SCAN or might become so, and the hybrid hasn't tested any other charge. The valence-band top is the perfect cell's highest level, moved by HSE06's own step from its k-point to the true top, and the gap of 0.7 eV is HSE06's by our DFT code. The step from the perfect cell's highest filled level to the valence-band top is 0.17 eV, by two HSE06 runs in our DFT code on r²SCAN's structures: the perfect supercell at its one k-point, and the crystal's own cell on a k-mesh. Having only one k-point shifts that level, usually downwards through the exact exchange, and counting the step from it cancels that error.", "A carrier is widely spread in the hybrid. In so small a cell its exchange with itself and the size correction then make its level too deep, so that isn't settled. In our tests such acceptors came out 0.15 to 0.35 eV deeper than measured.", "As the Fermi level rises through the gap, the defect's charge goes from 0 to −1. (0/−1) isn't settled, and came out 0.34 eV above the valence-band top and 0.37 eV below the conduction-band bottom. No positive state was found to be stable in the gap (though +1 misses by under 0.01 eV).", "Counting from the valence-band top, the study from r²SCAN's energies, in the same gap, has (0/−1) at 0.27 eV.", "At a charge of −1, it has 9 Ca at 3.02 to 3.53 Å, where Si had 9 Ca at 2.98 to 3.56 Å. At a charge of 0, with one unpaired electron and 33% of the atoms' spin on one Al and one Ca, it has 9 Ca at 3.03 to 3.55 Å, where Si had 9 Ca at 2.98 to 3.56 Å.", "At a charge of 0 a carrier has a wide orbital, which in so small a cell gains up to 0.10 eV too much by exchange with itself, so it may be bound that much less.", "The remaining notes are on the crystal's structure and ground state.", "At its size, the gap in r²SCAN is typically 20 to 40% too narrow, by our tests, and can be under half the real one."]}, "run_times": {"this_property": ["Our DFT code, r²SCAN single point (12 atoms, 45 k-points): 7 s on 4 vCPUs (AMD EPYC).", "Our DFT code, HSE06 single point with band energies (12 atoms, 54 k-points, bands at 2 k-points): 88 s on 16 vCPUs (AMD EPYC).", "Our DFT code, r²SCAN single point with band energies (12 atoms, 72 k-points, bands at 4 k-points): 14 s on 4 vCPUs (AMD EPYC).", "Our DFT code, r²SCAN DFPT permittivity and Born charges with their ground state (12 atoms, 45 k-points): 2.3 min on 16 vCPUs (AMD EPYC).", "Our DFT code, r²SCAN DFPT Γ-point phonons with their ground state (12 atoms, 45 k-points): 6.8 min on 16 vCPUs (AMD EPYC).", "pydefect, finite-size charge corrections, 9 runs: 2 to 3 s each on 4 vCPUs (AMD EPYC), summing to 20 s.", "Our DFT code, HSE06 single point of the perfect supercell for the step to the valence-band top (48 atoms, 1 k-point): 18 s on 16 vCPUs (Intel Xeon).", "Our DFT code, HSE06 single point with band edges for the step to the valence-band top (12 atoms, 60 k-points): 24 s on 16 vCPUs (Intel Xeon).", "Its runs, timed or not, include those on the perfect crystal, and the semilocal search for the defect's structures."]}}